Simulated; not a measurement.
{"formula": "GaZrMoO6", "space_group": "P4_2nm", "property": "refractive index and optical absorption", "method": {"name": "r²SCAN+U by independent particles, moved to HSE06's gap, without excitons, local fields, phonons or spin–orbit coupling", "program": "dft", "known_error": "We have no test on magnets, and in our tests on 54 other crystals with direct gaps over 1.2 eV, it missed the refractive index measured below the gap by 3% on average."}, "notes": ["In a magnet one shift for all transitions is crude, and those within an ion's own shell, which colour many such crystals, are missing.", "The onsets share the error of HSE06's gap. In our one test on a magnet of a 4d or 5d metal HSE06's gap was about 2 eV wider than the measured one, and in 44 magnetic insulators of 3d metals it missed by 0.7 eV on average.", "The remaining notes are on the crystal's structure and ground state.", "The gap in r²SCAN+U may be too narrow, but a U on Mo or W can also open a gap in a crystal that is really a metal.", "r²SCAN+U can choose the wrong magnetic order, or give one to a crystal that really has none.", "A U can give moments to a compound with one d electron that really has none, as it does the metal SrVO₃, and VO₂, whose ions really pair."], "caution": "Some of these results are doubtful; see the notes after them.", "values": {"refractive_index_at_long_wavelengths": 2.35, "electronic_permittivity": 5.51, "refractive_index_at_589_nm": 2.51, "refractive_index_at_589_nm_by_polarisation": {"across c": 2.5, "along c": 2.53}, "birefringence_at_long_wavelengths": 0.055, "birefringence_at_589_nm": 0.03, "abbe_number": null, "onset_of_direct_absorption_at_1_per_μm_eV": 2.34, "onset_above_band_gap_eV": 0.03, "onset_of_direct_absorption_at_10_per_μm_eV": 3.54, "direct_absorption_at_589_nm_per_μm": 0, "efficiency_of_an_ideal_solar_cell_0.5_μm_thick_by_direct_absorption_percent": 12.3}, "structure": {"cell": {"a": 4.663, "c": 9.373}, "sites": [["Ga", "2a", 0, 0, 0], ["Zr", "2a", 0, 0, 0.3385], ["Mo", "2a", 0, 0, 0.6686], ["O", "4c", 0.1868, 0.1868, 0.833], ["O", "4c", 0.2026, 0.2026, 0.5049], ["O", "4c", 0.2088, 0.2088, 0.1598]], "relaxed_in": "r²SCAN+U (U = 2.7 eV on Mo)", "starting_structure": "a calculated one from the Alexandria database"}, "ground_state": {"method": "r²SCAN+U", "program": "dft", "energy_above_hull_meV_per_atom": 61, "magnetic_order": "antiferromagnetic"}, "notes_on_the_results": {"notes": ["Every transition is moved up by 0.30 eV, which makes the least direct gap 2.31 eV, as in HSE06. That is also its band gap.", "The transition across r²SCAN+U's least direct gap, at R, is weak: its Kane energy 2|p|²/m is 0.06 eV, as a mean over polarisations (0.09 across c and 0.00 along c). The first transition at that point whose mean Kane energy is 1 eV or more lies 1.69 eV higher.", "Some polarisation reaches 1 per μm at 2.32 eV, but from 2.73 to 2.95 eV none does, and only at 2.98 eV do they all. By axis, it is first reached at 2.32 eV across c and 2.95 eV along c. In between, the strongest absorption falls back to 0.66 per μm, at 2.83 eV.", "Up to 9 eV, the mean ε₂, smoothed by 0.1 eV, has peaks of 0.45 at 2.5 eV, 6.6 at 4.0 eV, 6.2 at 4.5 eV and 5.3 at 8.4 eV.", "The mean index rises by 0.0747 from 656 to 486 nm, for an Abbe number of 20.2, which doesn't count, since the crystal absorbs at or near those wavelengths.", "Sunlight (AM1.5G) offers 8.9 mA/cm² above the band gap of 2.31 eV, of which a film 500 nm thick on a mirror, with no reflection at its front, absorbs 6.7. With only the radiative loss of a perfect absorber with that gap, a film's efficiency would be 12.3%.", "A weaker band lies below the main absorption, and the onset at 1 per μm may be either's.", "HSE06 can hold up moments and open a false gap in a compound of a 4d or 5d metal that is really a metal, as many ruthenates and molybdates are."]}, "run_times": {"this_property": ["HSE06 single point with band energies, 2 runs (18 atoms, 75 k-points, bands at 6 k-points, spin-polarised): 59 to 67 s each on 16 vCPUs (AMD EPYC).", "PBEsol+U single point, 2 runs (18 atoms, 16 k-points, spin-polarised): 10 to 11 s each on 4 vCPUs (AMD EPYC).", "PBEsol+U search for the lowest filling of the orbitals (18 atoms, 16 k-points, spin-polarised, light settings): 61 s on 4 vCPUs (AMD EPYC).", "r²SCAN+U single point with independent-particle optics (18 atoms, 192 k-points, 48-point k-mesh for the optics, 143 bands, k·p interpolation between the k-points, spin-polarised): 51 s on 16 vCPUs (AMD EPYC).", "r²SCAN+U single point with independent-particle optics (18 atoms, 192 k-points, 1 k-point for the optics, 45 empty bands, spin-polarised): 41 s on 16 vCPUs (AMD EPYC).", "Together these used 64 vCPU-minutes."]}}